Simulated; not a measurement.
{"material": "amorphous B₀.₆Si₀.₄O₁.₇ on monolayer MoS₂", "family": "amorphous insulators on monolayer channels", "design": {"channel": "MoS2", "host": "B", "guest": "Si", "share": 0.4, "nitrogen": 0}, "what": "one periodic stack of amorphous B₀.₆Si₀.₄O₁.₇ and monolayer MoS₂, with two interfaces", "formula": "Mo12B30H8O89S24Si20", "method": "A stack is periodic, with one perfect trigonal prismatic sheet of 12 formula units between the two faces of a film of the insulator. The film was melted and quenched alone by the learned potential PET-MAD, with every mass set to 25 u, and four hydrogens on each face, which extra anions balance (two H₂O in an oxide). Restraints kept it within 21 Å, the anions apart, and each hydrogen on an anion near its face. That potential, with D3's dispersion, laid the sheet on the film and set the stack's height. Then r²SCAN+rVV10 relaxed its atoms for up to about eight steps at Γ, and r²SCAN at one other k-point lined up the sheet and the film's middle by the potentials at their atoms. The insulator's edges are medians over 6 cells of the glass alone, which PET-MAD quenched and r²SCAN relaxed. They are from PBE0 with 1/ε∞ of exact exchange, in one snapshot of PET-MAD's zero-point and 300 K vibrations. The sheet is cut from the 2H crystal, as r²SCAN+rVV10 relaxes that. Its edges are the free sheet's in HSE06, each moved as spin–orbit coupling moves r²SCAN's. The code is our DFT code, but for the crystal, the spin–orbit shifts and the glass's ε∞, which are VASP's.", "check_against_measurements": {"summary": "This method failed its check, against 20 barriers for holes by photoemission on MoS₂ and WS₂ of one or more layers. A change of insulator was 1.31 eV off (root mean square), where 0.5 was allowed and predicting no change gives 1.28. The values were 1.0 eV off, and the worst, one each of TiO₂ and ZnO, 2.5 eV. Three changes of channel on silica were 0.95 eV off, against 0.57. Six conduction edges by internal photoemission were from 0.4 eV too low to 1.4 eV too high. These figures are from before hydrogen was tethered to the anions in the melt. The channel's gap, which the barrier for electrons subtracts, is unchecked, as are the density, the permittivity and the bonds.", "properties": {}}, "caveats": ["The barriers rest on the dipoles of the film's faces, which the potential and the assumed amount of hydrogen set, and the standard errors leave that out. The potential feels no long-range field, and nothing keeps a film unpolarised. So a stack's barriers are for the film's middle, between faces whose own can differ by 2 eV. An insulator that is grown on a sheet may meet it quite differently, and its screening of the sheet's gap isn't included.", "A stack has a gap if r²SCAN gives it over 0.3 eV at its one k-point. The others are averaged in, and the mean is unsound if they are the majority.", "By our own rule, a cell is partly crystallised if its cations' strongest Bragg peak is over half a perfect crystal's. Glassy ones have 0.15 to 0.4 of it, and some lie between.", "The hybrid's gaps of these glasses can miss those of real films by about 2 eV either way. Silica's is 9.9 eV against a measured 8.9 (Afanas'ev and Stesmans, 2000).", "The quick quench leaves defects in some films, such as molecules of water, or silicon with under four anions."], "this_stack": {"electron_barrier_ev": 4.483, "hole_barrier_ev": 3.919, "r2scan_gap_at_one_k_point_ev": 2.131}, "mean_of_all_stacks": {"electron_barrier_ev": 3.873, "hole_barrier_ev": 4.527, "percent_with_a_gap": 93.75}, "partly_crystallised": false, "strongest_bragg_peak_of_the_cations": 0.147, "closest_pair_across_without_hydrogen": {"atoms": "S–O", "angstrom": 2.98}, "hydrogens_on_no_anion": 0, "oxygens_with_two_or_more_hydrogens": 0, "silicons_with_under_four_anions": 0, "quench_ps": 13.8, "structure_from_learned_potential": {"lattice_angstrom": [[11.0, 0.0, 0.0], [-5.5, 9.526, 0.0], [0.0, 0.0, 27.797]], "sites_fractional": [["Mo", 0.1773, 0.6725, 0.0569], ["S", 0.8422, 0.3384, 0.0017], ["S", 0.8423, 0.3379, 0.1138], ["Mo", 0.3438, 0.0049, 0.0573], ["S", 0.0094, 0.6713, 0.0013], ["S", 0.0123, 0.6729, 0.1129], ["Mo", 0.1752, 0.1714, 0.0582], ["S", 0.8423, 0.8376, 0.0014], ["S", 0.8433, 0.839, 0.1133], ["Mo", 0.3423, 0.5053, 0.0579], ["S", 0.0099, 0.1718, 0.0017], ["S", 0.0066, 0.1709, 0.1133], ["Mo", 0.5096, 0.8391, 0.0571], ["S", 0.1763, 0.5047, 0.0015], ["S", 0.1754, 0.5058, 0.1134], ["Mo", 0.5098, 0.3378, 0.0581], ["S", 0.1765, 0.006, 0.0016], ["S", 0.1767, 0.004, 0.1132], ["Mo", 0.6762, 0.6716, 0.0578], ["S", 0.3423, 0.3379, 0.003], ["S", 0.3433, 0.3395, 0.1139], ["Mo", 0.8416, 0.0045, 0.0571], ["S", 0.5092, 0.6709, 0.0016], ["S", 0.5097, 0.6732, 0.1134], ["Mo", 0.676, 0.1709, 0.0576], ["S", 0.3435, 0.8392, 0.0011], ["S", 0.3433, 0.8388, 0.113], ["Mo", 0.8436, 0.505, 0.058], ["S", 0.5102, 0.1723, 0.0017], ["S", 0.5096, 0.1707, 0.1136], ["Mo", 0.0097, 0.8378, 0.0573], ["S", 0.6765, 0.5048, 0.0026], ["S", 0.6763, 0.5053, 0.1139], ["Mo", 0.0086, 0.3382, 0.0575], ["S", 0.6761, 0.0054, 0.0012], ["S", 0.6756, 0.0042, 0.1132], ["B", 0.5145, 0.6902, 0.5541], ["Si", 0.189, 0.1656, 0.6333], ["B", 0.7002, 0.6837, 0.3505], ["O", 0.1453, 0.9682, 0.3088], ["B", 0.5913, 0.8204, 0.3272], ["Si", 0.9203, 0.0446, 0.4855], ["Si", 0.789, 0.2639, 0.5563], ["Si", 0.2836, 0.1266, 0.3119], ["O", 0.0259, 0.7421, 0.6501], ["O", 0.6297, 0.7971, 0.5756], ["O", 0.9854, 0.2894, 0.8942], ["O", 0.1609, 0.1675, 0.2059], ["Si", 0.5702, 0.3962, 0.4853], ["B", 0.3726, 0.5425, 0.7032], ["Si", 0.8076, 0.7038, 0.7653], ["O", 0.2543, 0.8759, 0.2571], ["O", 0.0185, 0.6798, 0.4852], ["O", 0.257, 0.3554, 0.8957], ["O", 0.3692, 0.8278, 0.4253], ["Si", 0.3641, 0.9296, 0.4666], ["O", 0.0352, 0.0095, 0.5101], ["B", 0.8314, 0.8372, 0.4226], ["O", 0.6021, 0.4754, 0.6132], ["O", 0.8493, 0.8613, 0.7512], ["O", 0.7603, 0.2543, 0.8779], ["O", 0.0111, 0.7426, 0.2752], ["O", 0.2067, 0.1605, 0.7674], ["O", 0.4419, 0.2107, 0.7575], ["O", 0.0466, 0.5512, 0.7023], ["O", 0.4031, 0.546, 0.7515], ["O", 0.7631, 0.3845, 0.3543], ["B", 0.1156, 0.7556, 0.5198], ["B", 0.1349, 0.108, 0.5403], ["O", 0.6828, 0.1733, 0.3118], ["O", 0.3132, 0.0323, 0.4439], ["B", 0.1176, 0.7975, 0.6112], ["O", 0.6064, 0.2474, 0.6448], ["O", 0.0107, 0.2127, 0.473], ["O", 0.5215, 0.0213, 0.4871], ["Si", 0.8699, 0.6248, 0.4581], ["Si", 0.947, 0.6134, 0.6865], ["O", 0.1014, 0.4109, 0.7526], ["O", 0.2538, 0.84, 0.5088], ["O", 0.2415, 0.242, 0.2955], ["O", 0.7895, 0.4002, 0.578], ["Si", 0.3591, 0.1847, 0.4212], ["B", 0.3463, 0.2252, 0.7839], ["O", 0.4692, 0.5553, 0.6707], ["O", 0.2467, 0.9088, 0.622], ["O", 0.7418, 0.4927, 0.4834], ["O", 0.8388, 0.7551, 0.4577], ["O", 0.1336, 0.5607, 0.2374], ["B", 0.6257, 0.1147, 0.5148], ["B", 0.7824, 0.5119, 0.3681], ["O", 0.0539, 0.1846, 0.6488], ["O", 0.7523, 0.2311, 0.4987], ["O", 0.9221, 0.2582, 0.5804], ["O", 0.652, 0.2123, 0.7341], ["O", 0.2493, 0.5345, 0.6886], ["O", 0.8506, 0.7073, 0.8229], ["B", 0.6377, 0.219, 0.8526], ["O", 0.2848, 0.4532, 0.2333], ["O", 0.3222, 0.3201, 0.6266], ["O", 0.5034, 0.8366, 0.3583], ["B", 0.9339, 0.6742, 0.2382], ["O", 0.6027, 0.7013, 0.3258], ["O", 0.2559, 0.4599, 0.4712], ["O", 0.8808, 0.5845, 0.4026], ["O", 0.501, 0.371, 0.9117], ["O", 0.3532, 0.1644, 0.3632], ["O", 0.3929, 0.1216, 0.2729], ["O", 0.5165, 0.3022, 0.4348], ["O", 0.9447, 0.3681, 0.8197], ["O", 0.8158, 0.19, 0.6671], ["O", 0.0535, 0.0861, 0.881], ["O", 0.3772, 0.2966, 0.8257], ["O", 0.7692, 0.1278, 0.2277], ["Si", 0.4215, 0.5812, 0.4693], ["B", 0.8937, 0.3053, 0.8643], ["O", 0.9055, 0.6625, 0.7361], ["O", 0.8611, 0.9694, 0.4341], ["O", 0.5793, 0.7611, 0.7848], ["O", 0.1008, 0.2722, 0.8155], ["B", 0.5846, 0.8706, 0.7597], ["O", 0.4535, 0.6653, 0.4183], ["Si", 0.6576, 0.0567, 0.2714], ["Si", 0.1821, 0.2913, 0.475], ["B", 0.5377, 0.6281, 0.7679], ["O", 0.804, 0.4923, 0.665], ["B", 0.0937, 0.169, 0.778], ["O", 0.6391, 0.112, 0.5649], ["O", 0.7759, 0.5392, 0.8927], ["B", 0.8105, 0.6195, 0.8583], ["O", 0.4675, 0.7035, 0.5101], ["B", 0.4413, 0.9332, 0.7069], ["O", 0.229, 0.0779, 0.6718], ["O", 0.7845, 0.3973, 0.271], ["B", 0.741, 0.317, 0.3117], ["O", 0.5136, 0.2996, 0.5307], ["B", 0.5764, 0.2364, 0.7672], ["Si", 0.1014, 0.2499, 0.8771], ["O", 0.4389, 0.5627, 0.5768], ["O", 0.8631, 0.6253, 0.2019], ["Si", 0.659, 0.164, 0.6787], ["Si", 0.4099, 0.3949, 0.8719], ["B", 0.7432, 0.9274, 0.5679], ["Si", 0.1915, 0.2829, 0.247], ["Si", 0.6957, 0.4039, 0.6221], ["O", 0.2441, 0.2318, 0.4338], ["O", 0.5469, 0.998, 0.6743], ["Si", 0.4568, 0.4746, 0.6197], ["O", 0.8156, 0.9954, 0.609], ["B", 0.8404, 0.9791, 0.754], ["O", 0.1424, 0.0682, 0.5858], ["O", 0.5184, 0.5124, 0.4758], ["B", 0.3858, 0.9984, 0.259], ["Si", 0.9044, 0.1573, 0.6263], ["B", 0.1588, 0.4535, 0.2397], ["O", 0.2149, 0.2453, 0.5273], ["O", 0.0728, 0.7387, 0.5673], ["O", 0.6405, 0.5924, 0.7614], ["O", 0.6631, 0.9238, 0.294], ["O", 0.964, 0.1049, 0.7594], ["O", 0.7892, 0.9855, 0.523], ["O", 0.6394, 0.2856, 0.8114], ["O", 0.5005, 0.9914, 0.2472], ["O", 0.7973, 0.7971, 0.3761], ["B", 0.1389, 0.8648, 0.2807], ["B", 0.1315, 0.5023, 0.7141], ["B", 0.2666, 0.9774, 0.6654], ["O", 0.515, 0.1125, 0.8697], ["O", 0.7184, 0.9837, 0.7518], ["O", 0.0572, 0.3134, 0.2509], ["O", 0.4874, 0.555, 0.8516], ["B", 0.4422, 0.776, 0.4016], ["O", 0.4636, 0.8657, 0.7453], ["O", 0.3207, 0.9386, 0.704], ["O", 0.7006, 0.56, 0.3469], ["B", 0.0433, 0.3582, 0.7943], ["H", 0.2157, 0.6521, 0.2331], ["H", 0.7706, 0.348, 0.2411], ["H", 0.2329, 0.1473, 0.1963], ["H", 0.8675, 0.1876, 0.2363], ["H", 0.0741, 0.0516, 0.9101], ["H", 0.524, 0.0806, 0.9011], ["H", 0.4996, 0.6294, 0.8727], ["H", 0.6035, 0.4287, 0.9083]]}, "structure_after_r2scan": {"lattice_angstrom": [[11.0, 0.0, 0.0], [-5.5, 9.526, 0.0], [0.0, 0.0, 27.797]], "sites_fractional": [["Mo", 0.1798, 0.6426, 0.0579], ["S", 0.8461, 0.3097, 0.0023], ["S", 0.8466, 0.309, 0.1147], ["Mo", 0.3464, 0.9759, 0.0582], ["S", 0.0126, 0.6422, 0.002], ["S", 0.0146, 0.6428, 0.1144], ["Mo", 0.1794, 0.1425, 0.0588], ["S", 0.8464, 0.8086, 0.002], ["S", 0.8461, 0.8094, 0.1143], ["Mo", 0.3463, 0.4757, 0.0581], ["S", 0.0138, 0.1429, 0.0019], ["S", 0.0117, 0.1422, 0.1144], ["Mo", 0.5132, 0.8093, 0.0579], ["S", 0.1794, 0.4757, 0.0019], ["S", 0.1797, 0.4758, 0.1143], ["Mo", 0.5134, 0.3095, 0.0582], ["S", 0.1792, 0.9761, 0.0023], ["S", 0.1798, 0.9754, 0.1147], ["Mo", 0.6798, 0.6423, 0.0583], ["S", 0.345, 0.3076, 0.0027], ["S", 0.3474, 0.3103, 0.1143], ["Mo", 0.846, 0.9756, 0.0579], ["S", 0.5131, 0.6421, 0.0018], ["S", 0.5129, 0.6426, 0.1143], ["Mo", 0.6799, 0.1425, 0.0583], ["S", 0.3464, 0.8095, 0.0019], ["S", 0.3466, 0.8091, 0.1142], ["Mo", 0.8469, 0.4762, 0.0587], ["S", 0.5134, 0.1428, 0.002], ["S", 0.5131, 0.1424, 0.1145], ["Mo", 0.0128, 0.8087, 0.0584], ["S", 0.6809, 0.4759, 0.0027], ["S", 0.6796, 0.4759, 0.1148], ["Mo", 0.0128, 0.3093, 0.0581], ["S", 0.6798, 0.9763, 0.0018], ["S", 0.6795, 0.9752, 0.1143], ["B", 0.5081, 0.6973, 0.5566], ["Si", 0.1882, 0.1784, 0.6345], ["B", 0.6976, 0.6824, 0.3513], ["O", 0.162, 0.9748, 0.3232], ["B", 0.5867, 0.8156, 0.3279], ["Si", 0.9262, 0.0462, 0.4851], ["Si", 0.7976, 0.263, 0.5489], ["Si", 0.298, 0.1356, 0.321], ["O", 0.0105, 0.7392, 0.6486], ["O", 0.6259, 0.8047, 0.5766], ["O", 0.9777, 0.2922, 0.8909], ["O", 0.1957, 0.1797, 0.2114], ["Si", 0.5801, 0.4109, 0.4966], ["B", 0.3603, 0.5671, 0.7049], ["Si", 0.7854, 0.702, 0.7573], ["O", 0.2516, 0.8791, 0.2649], ["O", 0.0243, 0.6891, 0.4837], ["O", 0.2495, 0.3588, 0.8932], ["O", 0.3604, 0.815, 0.426], ["Si", 0.3607, 0.9222, 0.4661], ["O", 0.0428, 0.0158, 0.5107], ["B", 0.8362, 0.8421, 0.4212], ["O", 0.6038, 0.5003, 0.621], ["O", 0.8356, 0.8608, 0.7417], ["O", 0.7572, 0.2688, 0.8734], ["O", 0.0094, 0.7584, 0.2853], ["O", 0.2194, 0.1826, 0.7666], ["O", 0.4555, 0.2475, 0.7526], ["O", 0.0172, 0.5413, 0.7007], ["O", 0.3889, 0.5835, 0.7536], ["O", 0.754, 0.379, 0.3581], ["B", 0.1168, 0.7605, 0.5201], ["B", 0.1416, 0.1165, 0.5406], ["O", 0.6787, 0.1687, 0.3152], ["O", 0.3059, 0.0235, 0.4443], ["B", 0.1067, 0.8, 0.6116], ["O", 0.5882, 0.2441, 0.6315], ["O", 0.0147, 0.2156, 0.4744], ["O", 0.522, 0.0169, 0.4826], ["Si", 0.8738, 0.632, 0.458], ["Si", 0.9159, 0.5956, 0.6777], ["O", 0.0883, 0.4058, 0.747], ["O", 0.257, 0.8391, 0.5107], ["O", 0.2442, 0.2416, 0.3038], ["O", 0.7986, 0.3981, 0.5694], ["Si", 0.3624, 0.1843, 0.4277], ["B", 0.3605, 0.2562, 0.7812], ["O", 0.4577, 0.5713, 0.6748], ["O", 0.2339, 0.9107, 0.6244], ["O", 0.7466, 0.5026, 0.485], ["O", 0.8394, 0.7593, 0.4569], ["O", 0.1111, 0.5379, 0.2392], ["B", 0.6318, 0.1096, 0.5083], ["B", 0.7784, 0.5094, 0.3701], ["O", 0.0515, 0.1964, 0.6476], ["O", 0.7557, 0.2264, 0.4912], ["O", 0.9305, 0.2553, 0.5722], ["O", 0.6596, 0.247, 0.7235], ["O", 0.2376, 0.5569, 0.6882], ["O", 0.8487, 0.7141, 0.8131], ["B", 0.6415, 0.2452, 0.8458], ["O", 0.2816, 0.454, 0.2431], ["O", 0.3225, 0.3332, 0.6301], ["O", 0.4971, 0.8303, 0.3588], ["B", 0.9419, 0.6952, 0.2457], ["O", 0.5984, 0.6968, 0.3268], ["O", 0.2582, 0.4628, 0.4704], ["O", 0.8806, 0.5853, 0.4033], ["O", 0.504, 0.4055, 0.9105], ["O", 0.3853, 0.187, 0.3696], ["O", 0.3969, 0.1252, 0.2788], ["O", 0.5051, 0.2864, 0.456], ["O", 0.9464, 0.3807, 0.817], ["O", 0.8114, 0.2041, 0.6575], ["O", 0.0469, 0.0908, 0.8752], ["O", 0.3932, 0.3307, 0.8224], ["O", 0.7641, 0.1263, 0.2302], ["Si", 0.4233, 0.5851, 0.4721], ["B", 0.8911, 0.3155, 0.861], ["O", 0.8566, 0.637, 0.7253], ["O", 0.8755, 0.9774, 0.4324], ["O", 0.5822, 0.7891, 0.787], ["O", 0.0952, 0.2782, 0.8123], ["B", 0.5927, 0.8988, 0.7603], ["O", 0.4631, 0.6674, 0.4206], ["Si", 0.654, 0.0542, 0.2741], ["Si", 0.1857, 0.2945, 0.4746], ["B", 0.5246, 0.6529, 0.7703], ["O", 0.7944, 0.4756, 0.6489], ["B", 0.0993, 0.1784, 0.7755], ["O", 0.648, 0.1095, 0.5584], ["O", 0.7757, 0.5529, 0.8849], ["B", 0.8102, 0.6292, 0.8493], ["O", 0.4607, 0.7071, 0.512], ["B", 0.4474, 0.9585, 0.7072], ["O", 0.221, 0.0858, 0.6729], ["O", 0.7878, 0.3951, 0.275], ["B", 0.7379, 0.3129, 0.3152], ["O", 0.5586, 0.3507, 0.551], ["B", 0.5897, 0.2692, 0.759], ["Si", 0.0951, 0.2548, 0.874], ["O", 0.4314, 0.5731, 0.5807], ["O", 0.8807, 0.65, 0.2077], ["Si", 0.6568, 0.1853, 0.6692], ["Si", 0.4073, 0.4178, 0.8703], ["B", 0.7446, 0.9296, 0.5669], ["Si", 0.2, 0.2824, 0.2538], ["Si", 0.6671, 0.3969, 0.6026], ["O", 0.2445, 0.2315, 0.4336], ["O", 0.5488, 0.0168, 0.673], ["Si", 0.4551, 0.4911, 0.6247], ["O", 0.8209, 0.0008, 0.6069], ["B", 0.8425, 0.9855, 0.7492], ["O", 0.1465, 0.0822, 0.5868], ["O", 0.5173, 0.5144, 0.4839], ["B", 0.3844, 0.999, 0.265], ["Si", 0.9049, 0.1651, 0.6217], ["B", 0.148, 0.4393, 0.2441], ["O", 0.2275, 0.2519, 0.526], ["O", 0.0676, 0.7468, 0.5665], ["O", 0.6163, 0.6035, 0.7625], ["O", 0.6612, 0.921, 0.2957], ["O", 0.9733, 0.102, 0.756], ["O", 0.7905, 0.9778, 0.5208], ["O", 0.6577, 0.3106, 0.803], ["O", 0.4962, 0.9896, 0.2507], ["O", 0.796, 0.7997, 0.3753], ["B", 0.1428, 0.8729, 0.2915], ["B", 0.1122, 0.5049, 0.711], ["B", 0.2597, 0.9859, 0.6664], ["O", 0.5117, 0.1495, 0.8618], ["O", 0.7286, 0.0048, 0.7502], ["O", 0.0541, 0.2942, 0.2522], ["O", 0.4672, 0.5777, 0.8507], ["B", 0.4402, 0.7702, 0.4026], ["O", 0.4745, 0.9011, 0.7475], ["O", 0.3242, 0.9583, 0.7044], ["O", 0.696, 0.5574, 0.3495], ["B", 0.038, 0.3628, 0.7905], ["H", 0.1899, 0.6319, 0.2359], ["H", 0.7814, 0.3462, 0.2455], ["H", 0.2694, 0.1565, 0.2109], ["H", 0.8639, 0.1766, 0.238], ["H", 0.0552, 0.0489, 0.9045], ["H", 0.513, 0.1137, 0.8934], ["H", 0.4868, 0.6517, 0.8731], ["H", 0.6058, 0.4588, 0.9047]]}, "definitions": "The barrier for holes is the channel's valence edge less the insulator's, and that for electrons is the insulator's conduction edge less the channel's. By our own rule, the glass's valence edge passes over one filled level for every 20 anions, which in oxides usually puts it 0.2 to 0.7 eV under the highest, and with nitrogen can put it further. Its conduction edge passes over up to as many empty levels that are spread over fewer than ten atoms.", "run_times": ["r²SCAN and HSE06 on the channel in our DFT code, 2 runs (3 to 12 atoms): 8 to 30 s each on 16 vCPUs (AMD EPYC, Intel Xeon).", "melt, quench and vibrations of the glass with PET-MAD, 6 runs (127 atoms): 986 to 2,256 s each on 4 vCPUs (AMD EPYC, Intel Xeon).", "r²SCAN relaxation of the glass in our DFT code, 6 runs (127 atoms): 187 to 671 s each on 16 vCPUs (AMD EPYC).", "levels of the glass in our DFT code, once with HSE06 and twice with dielectric-dependent PBE0, 6 runs (127 atoms): 265 to 367 s each on 16 vCPUs (AMD EPYC, Intel Xeon).", "melt and quench of the film with PET-MAD, 16 runs (147 atoms): 2,147 to 4,354 s each on 4 vCPUs (AMD EPYC).", "relaxation of the sheet on the film with PET-MAD and D3, 16 runs (183 atoms): 515 to 844 s each on 4 vCPUs (AMD EPYC).", "r²SCAN+rVV10 relaxation of the stack in our DFT code, 16 runs (183 atoms): 61 to 147 s each on 16 vCPUs (AMD EPYC, Intel Xeon)."]}